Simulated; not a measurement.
{"formula": "MgIn2IrO6", "space_group": "R3", "property": "effective masses", "method": {"name": "r²SCAN without spin–orbit coupling or phonons, as the bare bands' conductivity masses, averaged over each edge's carriers at 300 K", "program": "The DFT code and BoltzTraP2 26.3.1"}, "notes": ["A carrier's mass is the harmonic mean over directions.", "The distance to the next band is the least at one k-point, among the states within 0.1 eV of the edge.", "The masses are averaged over magnetic domains.", "Spin–orbit coupling on its heavy atoms can change the masses markedly.", "The moments are held in their order, which a real crystal may have lost at 300 K. Another order, even of nearly the same energy, can halve or double a heavy mass.", "Values are capped at 50 mₑ. A heavier mass is only rough, and the interpolation's noise can make it far too light.", "The remaining notes are on the crystal's structure and ground state.", "The ground state's two gaps alone don't show whether spin–orbit coupling has inverted the bands.", "The magnetic orders were compared without spin–orbit coupling, which is strong on Ir, and can change which is lowest.", "r²SCAN can choose the wrong magnetic order, or give one to a crystal that really has none."], "caution": "Some of these results are doubtful; see the notes after them.", "structure": {"cell": {"a": 5.352, "c": 14.024}, "sites": [["Mg", "3a", 0, 0, 0], ["In", "3a", 0, 0, 0.2147], ["In", "3a", 0, 0, 0.7204], ["Ir", "3a", 0, 0, 0.5092], ["O", "9b", 0.0124, 0.3804, 0.7693], ["O", "9b", 0.0233, 0.7189, 0.6002]], "relaxed_in": "r²SCAN", "starting_structure": "a calculated one from the Alexandria database"}, "values": {"electron_mass_mₑ": 6.7, "electron_masses_by_direction_mₑ": {"in the ab plane": 4.6, "along c": "over 50"}, "electron_density_of_states_mass_mₑ": 9.5, "effective_density_of_conduction_states_at_300_K_per_cm3": 7.4e+20, "distance_to_the_next_conduction_band_of_its_spin_eV": 1.01, "hole_mass_mₑ": 2.9, "hole_masses_by_direction_mₑ": {"in the ab plane": 2.5, "along c": 4.7}, "hole_density_of_states_mass_mₑ": 4.4, "effective_density_of_valence_states_at_300_K_per_cm3": 2.3e+20, "distance_to_the_next_valence_band_of_its_spin_eV": 0.22}, "ground_state": {"method": "r²SCAN", "program": "dft", "energy_above_hull_meV_per_atom": 98, "magnetic_order": "antiferromagnetic"}, "notes_on_the_results": {"notes": ["Electrons: 4.61 mₑ in the ab plane and 72 along c, with a harmonic mean of 6.70. Their density-of-states mass, with all bands and valleys, is 9.51 mₑ. At the edge's own wavevector, the next band of its spin lies 2.09 eV higher. Among the states within 0.1 eV of the edge, that vertical distance falls to about 1.01 eV.", "The gap of these bands, 0.24 eV, is well under HSE06's, 1.53, but HSE06 can overstate the gaps of such compounds, so either may be the nearer.", "The real crystal may be a metal, without these band edges.", "The magnetic cell is twice as large as the crystal's primitive cell. That folds the bands, so the next band can be the same one, brought from another wavevector.", "The remaining notes are on the crystal's structure and ground state.", "A distortion to a lower symmetry strains the crystal by up to 1.0% and shifts atoms by up to 0.03 Å, which is averaged out in the structure that is given.", "Without a U, the gap in r²SCAN of a compound with moments on an open d shell can be several times too narrow."], "on_the_method": {"known_error": "We have no test on magnets or on bands as narrow as its electrons', whose masses depend strongly on the functional, and whose real carriers often hop as small polarons."}}, "run_times": {"this_property": ["r²SCAN single point with band energies, 6 runs (20 atoms, 168 k-points, spin-polarised): from 27 s (bands at 1 k-point) to 92 s (bands at 320 k-points) on 16 vCPUs (AMD EPYC), summing to 6.3 min.", "BoltzTraP2, band interpolation and Boltzmann transport (20 atoms, 8 bands, 661 irreducible k-points): 13 s on 4 vCPUs (AMD EPYC).", "Together these used 1.7 vCPU-hours."]}}